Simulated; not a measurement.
{"formula": "WRu7", "space_group": "P-6m2", "property": "dilute substitutional solute", "of": {"solute": "Mo"}, "method": {"name": "r²SCAN supercell, relaxed in a fixed cell and corrected for its strain", "program": "dft", "known_error": "In pure non-magnetic metals, plain r²SCAN missed 22 measured heats of solution by 0.13 eV on average and up to 0.5, 32 changes of volume by 0.6 Å³ and up to 3.8, with transition metals' the worst, and 18 bindings with a vacancy by 0.07 eV and up to 0.2, and all three heats at saturation were 0.3 to 0.7 eV too high; no compound was checked."}, "notes": ["One atom of Mo took the place of one of W or Ru in a supercell of 48 atoms that repeats every 9.4 Å, and the atoms were relaxed in the fixed cell. Each of four unlike sites was calculated.", "No site between the atoms was calculated. Each relaxation kept its starting symmetry, so a lower form with less would have been missed. Zero-point motion and the entropy of vibrations are left out.", "An element's sites are numbered in the order in which the structure lists them.", "The values leave out spin–orbit coupling."], "structure": {"cell": {"a": 5.44, "c": 4.299}, "sites": [["W", "1a", 0, 0, 0], ["Ru", "1d", "1/3", "2/3", 0.5], ["Ru", "3j", 0.4966, 0.5034, 0], ["Ru", "3k", 0.8309, 0.1691, 0.5]], "relaxed_in": "r²SCAN", "starting_structure": "an ordered model of a disordered alloy, made by putting other elements into a structure from the Materials Project or the Crystallography Open Database and relaxing it with the learned potential PET-OMat"}, "values": {"replaces": "W", "heat_of_solution_from_its_element_eV": -0.29, "chemical_potential_of_the_replaced_atom_for_that_heat_from_its_element_eV": -0.32, "heat_of_solution_at_saturation_eV": -0.01, "change_of_volume_Å3_per_solute_atom": -0.4}, "ground_state": {"method": "r²SCAN", "program": "dft", "energy_above_hull_meV_per_atom": 0, "magnetic_order": "none"}, "notes_on_the_results": {"notes": ["Its heat of solution on W is −0.29 eV, counted from bcc Mo (space group Im-3m), so dissolving it gives off heat. That is for the growth of the host that favours the solute most, with a chemical potential, counted from the element at 0 K, of −0.32 eV for W, in equilibrium with elemental Ru. It would be −0.10 eV on Ru1, 0.33 eV on Ru3 and 0.33 eV on Ru2, in the growth that favours each. So those differences aren't site preferences. In a growth in which the host is poorest in W, the Mo prefers the site of W to that of Ru1 by 0.21 eV. In a growth in which the host is poorest in Ru, the Mo prefers the site of W to that of Ru1 by 0.10 eV. At saturation the heat on W is −0.01 eV, with chemical potentials, counted from the elements at 0 K, of −0.18 eV for Mo and −0.22 eV for W, in equilibrium with solid MoRu₇ from our own calculations. That heat depends on how stable solid MoRu₇ really is, for which only a predicted structure was used. With little or no cost even then, it may dissolve far beyond the dilute limit, or form a compound that isn't listed.", "Relaxing moves the nearest atoms: 12 Ru by under 0.01 Å on average. By the cell's stress and the host's bulk modulus, each atom of Mo would shrink the crystal by 0.4 Å³, or 3% of a mean atom's volume. The Mo has next to no moment."]}, "run_times": {"this_property": ["Choice of a supercell: 3 s on 16 vCPUs (AMD EPYC).", "r²SCAN single point, 3 runs (8 atoms, 1,296 k-points): 21 to 28 s each on 4 vCPUs, summing to 70 s.", "r²SCAN single point, 8 runs (48 atoms): from 41 s (3×3×3 k-mesh, spin-polarised) to 3.8 min (6×6×6 k-mesh) on 16 vCPUs (AMD EPYC), summing to 15 min.", "r²SCAN relaxation in a fixed cell, 8 runs (48 atoms, 3×3×3 k-mesh): from 23 s (3 steps) to 88 s (4 steps) on 16 vCPUs (AMD EPYC), summing to 6.8 min.", "Together these used 6.0 vCPU-hours.", "Its runs, timed or not, include those on the perfect crystal, but not any shared ones behind its elements' energies and its competing phases."]}}